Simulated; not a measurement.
{"material": "amorphous SiO₂/largely crystalline HfO₂ with an oxide layer of 50% Sc and 50% V", "family": "dipole layers between amorphous silica and largely crystalline hafnia", "design": {"dopant": "Sc", "codopant": "V", "share": 50}, "added_cations_1e14_per_cm2": {"Sc": 3.63, "V": 3.63}, "method": "Learned potentials made this structure. NEP89 quenched the two films, and PET-MAD relaxed them, and then, with every mass set to 25 u, melted the middle of the stack at 5000 K, held it at 3200 K for 4.5 ps, cooled it to 1400 K in 9 ps and then to 100 K, and relaxed it. r²SCAN at 500 eV (PAW, Γ point, dipole correction) then relaxed it for up to 12 steps, towards 0.12 eV/Å. Atoms tagged 0 stayed where the potentials put them, and those tagged 2 moved as one body. The undoped stacks' and crystalline oxides' values were calculated beforehand in the DFT code, with the same PAW files. A threshold shift is the vacuum step of a blank, which is the same stack with a layer of HfO₂, less this stack's.", "check_against_measurements": "This method missed its check: for six elements, differences between mean shifts were 0.32 V off, where 0.25 was allowed and predicting no change gives 0.44. That supports a large change's direction, and not its size. The other quantities are unchecked. Measured with Sc alone, in other stacks: −0.05 V for a whole film of its oxide, with fixed charge taken out (Adachi et al., ECS Transactions 11(4), 157, 2007). No measured shift was compared for V.", "limits": "There is no silicon channel, gate metal or fixed charge, and the layer was put at the interface by hand. The potentials have no explicit long-range electrostatics. PET-MAD's energies favour large dipoles more than r²SCAN's do, so it probably exaggerates differences between layers. The slab's free faces can set its gap. The melt's height is fixed by an assumed volume for each oxide, which the added thickness mostly repeats.", "note": "This is one small glass. Its step scatters from glass to glass by 0.6 to 1.2 V, depending on the layer, so only the mean of many is a prediction. A state's shares are as the DFT code divides it among the atoms, and another division would give other shares.", "zero_of_the_shifts": "The blank only adds HfO₂ to HfO₂, which should shift nothing, yet its vacuum step lies 0.26 ± 0.05 V from that of the stack with no layer, for an unknown cause. So the zero of these shifts is unsure by about that much, and those from the blank were mostly more negative than the measured ones. This layer's mean shift is negative from the blank and positive from the stack with no layer, so the calculation doesn't show which way it moves a threshold.", "threshold_shift_of_all_cells_V": {"mean": -0.174, "standard_error": 0.071, "cells": 126, "mean_from_the_stack_with_no_layer": 0.092}, "r2SCAN": {"vacuum_step_hafnia_less_silica_eV": -0.272, "slab_gap_eV": 1.597, "highest_filled_state_shares": {"O": 0.95, "Si": 0.0, "Hf": 0.05, "V": 0.0, "Sc": 0.0}, "lowest_empty_state_shares": {"O": 0.28, "Si": 0.01, "Hf": 0.01, "V": 0.7, "Sc": 0.0}, "threshold_shift_V": -1.146, "largest_force_left_eV_per_angstrom": 0.113, "dopants": {"Sc": {"effective_coordination_number": 4.88, "oxygen_bond_angstrom": 2.059, "share_of_its_oxygens_on_Si": 0.32, "share_of_its_oxygens_on_Hf": 0.53}, "V": {"effective_coordination_number": 3.84, "oxygen_bond_angstrom": 1.7, "share_of_its_oxygens_on_Si": 0.4, "share_of_its_oxygens_on_Hf": 0.27}}, "Si_O_Si_bridges": 41, "oxygens_on_one_Si": 14, "O_O_bonds": 0}, "structure_from_the_learned_potentials": {"cell_angstrom": [10.5, 10.5, 30.0], "elements": "O O O O O O Si O O O O O Si Si O O Si O O Si O O Si Si O O O Si O Si Si O O O O O Si O O O Si O O Si Si Si O Si Si Si Si Si O O Si Si O O O O O Si O O Si O O O O O O O Hf O Hf Hf O Hf Hf Hf O Hf O O O O O O O Hf Hf O Hf Hf O O O O Hf O O O Hf O O O O Hf O O O O O Hf O O O Hf Hf Hf O Hf O O O Hf Hf O O O O O O O O O O Hf Hf O O O Hf O V V O O O O O O O Sc O O O O V O O O O Sc Sc O Sc V", "tags": "110111010000111101000011111101010110011010100010111110011111100110000001211121212222122121212111212211212112111221112111122221221122122221211122111111111111111111111111", "positions_angstrom": [[7.536, 2.447, 9.25], [5.121, 8.764, 15.468], [5.738, 10.232, 6.563], [5.686, 6.547, 14.198], [3.897, 4.909, 10.392], [3.187, 1.834, 14.646], [6.43, 6.566, 7.792], [2.026, 6.208, 12.055], [1.25, 0.537, 7.676], [0.655, 1.933, 5.556], [3.642, 8.702, 7.002], [6.142, 5.999, 9.313], [2.563, 2.185, 13.224], [4.778, 6.278, 10.149], [10.038, 1.389, 9.392], [6.172, 8.786, 13.004], [0.728, 7.141, 8.193], [2.326, 1.871, 9.666], [9.621, 7.134, 5.646], [8.644, 1.46, 8.531], [10.139, 5.967, 7.95], [3.02, 0.403, 5.884], [4.428, 3.917, 11.581], [1.057, 9.777, 16.676], [1.415, 5.716, 17.108], [0.451, 9.558, 18.23], [10.061, 6.717, 11.875], [6.139, 7.191, 12.763], [0.461, 9.756, 5.451], [5.762, 7.263, 15.661], [0.999, 1.764, 8.713], [5.965, 3.732, 11.139], [2.16, 6.698, 7.54], [0.989, 7.356, 9.795], [3.307, 10.236, 10.861], [4.944, 6.432, 7.077], [1.363, 0.512, 6.06], [5.196, 1.511, 10.26], [1.906, 8.508, 16.208], [7.773, 0.113, 8.305], [3.703, 0.948, 9.875], [8.379, 9.39, 6.134], [8.845, 4.253, 12.37], [7.14, 9.61, 7.191], [4.124, 10.233, 6.941], [3.674, 7.267, 7.712], [3.619, 2.56, 11.985], [10.28, 2.947, 6.541], [0.996, 7.316, 11.406], [8.954, 5.845, 12.663], [2.54, 9.961, 12.259], [6.565, 2.333, 10.534], [8.534, 0.324, 17.008], [0.056, 8.493, 7.597], [9.87, 8.713, 6.144], [5.19, 9.631, 14.006], [7.329, 2.165, 16.042], [3.693, 9.634, 13.371], [4.198, 4.756, 12.984], [7.557, 6.576, 12.351], [0.154, 10.42, 15.53], [9.252, 5.818, 6.594], [8.962, 2.128, 7.079], [5.087, 6.897, 11.595], [8.138, 2.833, 12.892], [9.746, 4.379, 5.95], [3.961, 7.389, 9.307], [6.796, 8.162, 7.855], [7.65, 5.815, 6.999], [4.055, 0.388, 8.434], [0.745, 3.134, 7.856], [1.471, 8.744, 12.038], [5.203, 6.713, 23.019], [8.77, 4.262, 20.621], [5.19, 0.486, 19.279], [8.663, 5.759, 19.248], [5.202, 2.829, 24.492], [6.955, 8.398, 20.345], [3.452, 4.125, 24.122], [1.776, 0.477, 19.192], [1.703, 2.83, 24.495], [6.954, 9.376, 24.12], [10.453, 0.346, 22.734], [6.953, 2.876, 22.538], [5.267, 9.5, 20.734], [5.205, 8.082, 24.49], [5.202, 0.022, 24.544], [10.394, 4.225, 18.682], [3.451, 2.875, 22.537], [3.503, 1.915, 16.612], [3.453, 9.376, 24.12], [8.812, 9.462, 20.262], [6.95, 4.126, 24.122], [10.453, 2.989, 20.442], [7.024, 7.016, 18.904], [1.64, 4.214, 20.63], [3.453, 0.348, 22.73], [3.453, 1.905, 18.864], [8.701, 6.712, 23.02], [10.456, 8.126, 22.534], [10.455, 6.816, 19.146], [8.705, 1.726, 20.879], [10.453, 9.373, 24.121], [1.723, 1.724, 20.867], [3.454, 5.598, 22.733], [3.304, 7.158, 18.779], [5.166, 1.78, 20.883], [1.702, 6.712, 23.018], [2.111, 0.505, 17.065], [7.217, 4.943, 15.883], [6.959, 1.757, 18.998], [8.703, 8.081, 24.491], [8.702, 0.022, 24.549], [6.971, 3.169, 20.422], [4.894, 3.403, 16.015], [4.983, 6.494, 16.821], [10.454, 2.873, 22.54], [8.595, 0.534, 18.999], [0.005, 8.298, 20.422], [3.463, 3.242, 20.416], [9.239, 6.018, 17.119], [5.204, 1.462, 23.02], [3.454, 8.125, 22.535], [1.702, 5.271, 24.545], [5.202, 5.272, 24.547], [5.25, 5.724, 19.107], [1.703, 1.462, 23.022], [8.704, 2.831, 24.495], [8.638, 7.002, 20.912], [10.028, 3.53, 15.962], [8.699, 5.271, 24.548], [6.951, 5.598, 22.732], [5.161, 6.977, 20.754], [6.956, 8.126, 22.534], [1.702, 8.08, 24.489], [6.955, 0.35, 22.732], [1.704, 0.021, 24.548], [3.453, 8.388, 20.423], [10.452, 4.126, 24.124], [3.528, 4.649, 18.895], [6.95, 4.544, 18.824], [10.426, 1.55, 18.96], [8.705, 1.463, 23.023], [10.45, 5.598, 22.734], [2.57, 5.209, 13.373], [6.457, 3.399, 15.417], [5.96, 0.414, 14.52], [7.367, 7.609, 15.922], [1.795, 0.857, 12.679], [9.303, 6.058, 14.271], [9.107, 1.968, 13.784], [6.772, 9.75, 18.667], [7.562, 1.863, 11.718], [1.752, 5.75, 19.332], [3.501, 9.85, 19.026], [5.041, 0.765, 17.182], [1.92, 3.158, 17.034], [2.649, 6.013, 14.774], [8.382, 6.164, 15.755], [6.772, 3.367, 13.707], [1.786, 7.023, 20.932], [1.746, 3.632, 13.406], [5.248, 4.304, 20.656], [6.642, 10.497, 16.407], [9.511, 1.502, 15.613], [1.61, 9.52, 20.618], [2.903, 6.996, 16.732], [0.61, 4.173, 17.076]]}, "structure_after_r2SCAN": {"cell_angstrom": [10.5, 10.5, 30.0], "elements": "O O O O O O Si O O O O O Si Si O O Si O O Si O O Si Si O O O Si O Si Si O O O O O Si O O O Si O O Si Si Si O Si Si Si Si Si O O Si Si O O O O O Si O O Si O O O O O O O Hf O Hf Hf O Hf Hf Hf O Hf O O O O O O O Hf Hf O Hf Hf O O O O Hf O O O Hf O O O O Hf O O O O O Hf O O O Hf Hf Hf O Hf O O O Hf Hf O O O O O O O O O O Hf Hf O O O Hf O V V O O O O O O O Sc O O O O V O O O O Sc Sc O Sc V", "tags": "110111010000111101000011111101010110011010100010111110011111100110000001211121212222122121212111212211212112111221112111122221221122122221211122111111111111111111111111", "positions_angstrom": [[7.54, 2.441, 9.268], [4.605, 8.499, 15.43], [5.738, 10.232, 6.563], [5.724, 6.482, 14.238], [3.846, 4.948, 10.378], [3.122, 2.03, 14.7], [6.43, 6.566, 7.792], [1.994, 6.383, 12.085], [1.25, 0.537, 7.676], [0.655, 1.933, 5.556], [3.642, 8.702, 7.002], [6.142, 5.999, 9.313], [2.502, 2.334, 13.266], [4.776, 6.284, 10.154], [10.039, 1.386, 9.384], [5.881, 8.81, 13.12], [0.728, 7.141, 8.193], [2.333, 1.891, 9.644], [9.621, 7.134, 5.646], [8.644, 1.46, 8.531], [10.139, 5.967, 7.95], [3.02, 0.403, 5.884], [4.371, 3.988, 11.594], [1.001, 10.187, 16.828], [1.462, 6.142, 17.157], [0.401, 10.036, 18.389], [10.019, 6.915, 11.861], [6.058, 7.246, 12.82], [0.461, 9.756, 5.451], [5.652, 7.252, 15.684], [0.999, 1.764, 8.713], [5.902, 3.799, 11.118], [2.16, 6.698, 7.54], [0.988, 7.407, 9.782], [3.299, 10.333, 10.928], [4.944, 6.432, 7.077], [1.363, 0.512, 6.06], [5.206, 1.546, 10.276], [1.767, 8.862, 16.37], [7.773, 0.113, 8.305], [3.716, 0.978, 9.878], [8.379, 9.39, 6.134], [8.808, 4.512, 12.347], [7.14, 9.61, 7.191], [4.124, 10.233, 6.941], [3.674, 7.267, 7.712], [3.581, 2.637, 12.019], [10.28, 2.947, 6.541], [0.962, 7.462, 11.396], [8.912, 6.095, 12.688], [2.431, 10.124, 12.285], [6.559, 2.406, 10.558], [8.569, 0.877, 17.162], [0.056, 8.493, 7.597], [9.87, 8.713, 6.144], [4.92, 9.593, 14.183], [7.2, 2.41, 15.947], [3.479, 9.793, 13.476], [4.129, 4.854, 12.981], [7.532, 6.847, 12.358], [0.132, 10.858, 15.665], [9.252, 5.818, 6.594], [8.962, 2.128, 7.079], [5.078, 6.887, 11.604], [8.124, 3.106, 12.906], [9.746, 4.379, 5.95], [3.961, 7.389, 9.307], [6.796, 8.162, 7.855], [7.65, 5.815, 6.999], [4.055, 0.388, 8.434], [0.745, 3.134, 7.856], [1.367, 8.925, 11.982], [5.223, 7.234, 23.122], [8.805, 4.773, 20.699], [5.191, 0.985, 19.406], [8.67, 6.268, 19.331], [5.223, 3.35, 24.595], [6.969, 8.88, 20.446], [3.473, 4.646, 24.225], [1.785, 0.957, 19.323], [1.723, 3.351, 24.597], [6.974, 9.897, 24.222], [10.473, 0.867, 22.836], [6.973, 3.396, 22.64], [5.301, 10.0, 20.837], [5.226, 8.602, 24.593], [5.223, 0.542, 24.647], [10.447, 4.714, 18.745], [3.471, 3.395, 22.64], [3.476, 2.259, 16.671], [3.473, 9.896, 24.222], [8.816, 9.957, 20.383], [6.971, 4.646, 24.225], [10.481, 3.512, 20.548], [7.028, 7.512, 18.982], [1.644, 4.725, 20.737], [3.473, 0.868, 22.833], [3.451, 2.373, 18.946], [8.721, 7.232, 23.123], [10.477, 8.647, 22.636], [10.466, 7.3, 19.228], [8.727, 2.239, 20.978], [10.474, 9.894, 24.224], [1.755, 2.23, 20.968], [3.474, 6.119, 22.836], [3.349, 7.648, 18.807], [5.168, 2.289, 20.983], [1.723, 7.232, 23.12], [2.119, 0.869, 17.182], [7.318, 5.156, 16.05], [6.973, 2.244, 19.112], [8.724, 8.601, 24.594], [8.723, 0.543, 24.652], [6.992, 3.674, 20.526], [4.849, 3.728, 15.902], [5.0, 6.545, 16.95], [10.474, 3.394, 22.643], [8.635, 1.05, 19.16], [0.021, 8.788, 20.511], [3.468, 3.723, 20.519], [9.241, 6.566, 17.151], [5.224, 1.983, 23.122], [3.474, 8.646, 22.638], [1.723, 5.792, 24.648], [5.223, 5.792, 24.649], [5.256, 6.18, 19.202], [1.723, 1.982, 23.124], [8.724, 3.352, 24.598], [8.647, 7.5, 20.996], [10.013, 3.997, 16.055], [8.72, 5.792, 24.651], [6.972, 6.118, 22.835], [5.172, 7.478, 20.843], [6.977, 8.647, 22.637], [1.723, 8.601, 24.592], [6.976, 0.87, 22.835], [1.724, 0.542, 24.65], [3.477, 8.856, 20.514], [10.472, 4.646, 24.227], [3.519, 5.117, 19.017], [6.978, 5.027, 18.931], [10.457, 2.062, 19.069], [8.725, 1.984, 23.126], [10.471, 6.119, 22.837], [2.527, 5.364, 13.397], [6.427, 3.74, 15.388], [5.774, 0.238, 14.849], [7.191, 7.831, 15.885], [1.701, 1.033, 12.685], [9.24, 6.329, 14.294], [9.096, 2.318, 13.859], [6.789, 10.235, 18.747], [7.573, 2.062, 11.775], [1.768, 6.232, 19.406], [3.513, 10.333, 19.16], [5.048, 1.22, 17.308], [1.93, 3.55, 17.091], [2.642, 6.162, 14.798], [8.352, 6.477, 15.806], [6.75, 3.674, 13.682], [1.816, 7.52, 21.002], [1.693, 3.789, 13.409], [5.263, 4.794, 20.751], [6.687, 10.894, 16.651], [9.522, 1.958, 15.718], [1.615, 10.016, 20.737], [2.96, 7.444, 16.759], [0.652, 4.613, 17.147]]}, "run_times": ["melt and quench of 2 cells with the learned potential PET-MAD, 64 runs (168 atoms): 1,994 to 5,073 s each on 4 vCPUs (AMD EPYC, Intel Xeon).", "r²SCAN relaxation, 128 runs (168 atoms): 128 to 999 s each on 16 vCPUs (AMD EPYC, Intel Xeon).", "HSE06 single point, 4 runs (168 atoms): 721 to 1,553 s each on 16 vCPUs (AMD EPYC, Intel Xeon)."]}